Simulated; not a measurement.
{"formula": "CsEuZnTe3", "space_group": "Cmcm", "property": "electric field gradients and quadrupole couplings", "method": {"name": "r²SCAN+rVV10", "program": "dft", "known_error": "In our tests on 74 crystals, none a known magnet or with a U, 83 quadrupole couplings lay typically 10% from the measured ones, but small ones can be far off, and in four salts with nearly degenerate d orbitals Fe's Mössbauer splittings were mostly 1.6 to 3 times too large."}, "notes": ["The gradients are for atoms at rest. Vzz is the tensor's principal value of largest size. A coupling is the size of eQVzz/h, for the isotope's tabulated quadrupole moment Q (Stone, IAEA, INDC(NDS)-0833, 2021). A site's number counts its element's sites in the structure's order.", "Spin–orbit coupling is left out, which can move the gradients at and beside Eu and Te. In our tests it moved some heavy elements' by next to nothing, and Bi's in Bi₂Se₃ by over half.", "The gradients are those of the magnetic state, whose order, uneven filling of the orbitals or slight distortion can give a site a gradient or an asymmetry that the structure's symmetry forbids. Where it makes a site's atoms differ, the largest is given. An NQR line leaves out the hyperfine field of that order, which would split it.", "The remaining notes are on the crystal's structure and ground state.", "r²SCAN puts Eu's filled 4f levels too high, which narrows the gap of a compound of divalent Eu or closes it, and its volume can be 5% too small."], "caution": "Some of these results are doubtful; see the notes after them.", "values": {"sites": {"Cs": {"Vzz_1e21_V_per_m2": 3.14, "asymmetry": 0.54, "isotope": "133Cs", "quadrupole_coupling_size_MHz": 0.26, "highest_NQR_line_MHz": 0.054}, "Eu": {"Vzz_1e21_V_per_m2": null}, "Zn": {"Vzz_1e21_V_per_m2": -2.77, "asymmetry": 0.36, "Vzz_axis": "along c", "isotope": "67Zn", "quadrupole_coupling_size_MHz": 8.17, "highest_NQR_line_MHz": 2.39}, "Te1": {"Vzz_1e21_V_per_m2": -21.5, "asymmetry": 0.81}, "Te2": {"Vzz_1e21_V_per_m2": 17.9, "asymmetry": 0.18}}}, "structure": {"cell": {"a": 4.444, "b": 16.585, "c": 11.994}, "sites": [["Cs", "4c", 0, 0.2601, 0.25], ["Eu", "4a", 0, 0, 0], ["Zn", "4c", 0, 0.5433, 0.25], ["Te", "4c", 0, 0.9456, 0.25], ["Te", "8f", 0, 0.3727, 0.5629]], "relaxed_in": "r²SCAN+rVV10", "starting_structure": "a calculated one, made by putting other elements into a structure from the Materials Project or the Crystallography Open Database and relaxing it with the learned potential PET-OMat"}, "ground_state": {"method": "r²SCAN+rVV10", "program": "dft", "energy_above_hull_meV_per_atom": 33, "magnetic_order": "antiferromagnetic", "kind_of_order_is_decided_in_this_method": false}, "notes_on_the_results": {"notes": ["In 10²¹ V/m², Vzz comes out as −0.54 (asymmetry 0.21) at Eu. That isn't given as a value, since it changes much with the k-points.", "At Cs, Te1 and Te2, a coarser mesh of k-points may change the gradient by up to a quarter, or by 0.04 × 10²¹ V/m² where it is small.", "Where the asymmetry is near 1, Vzz's sign and axis say little.", "The remaining notes are on the crystal's structure and ground state.", "The magnetic order is undecided, since the lowest states are too close to rank with confidence.", "r²SCAN+rVV10 can choose the wrong magnetic order in a metal."]}, "run_times": {"this_property": ["r²SCAN+rVV10 single point with electric field gradients, 2 runs (24 atoms, spin-polarised): 2.6 min (96 k-points) and 5.7 min (216 k-points) on 16 vCPUs (Intel Xeon)."]}}